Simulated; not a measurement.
{"formula": "Mg5Al7O16", "space_group": "P2/m", "property": "electric field gradients and quadrupole couplings", "method": {"name": "r²SCAN", "program": "dft", "known_error": "In our tests on 74 crystals, none a known magnet or with a U, 83 quadrupole couplings lay typically 10% from the measured ones, but small ones can be far off, and in four salts with nearly degenerate d orbitals Fe's Mössbauer splittings were mostly 1.6 to 3 times too large."}, "notes": ["The gradients are for atoms at rest. Vzz is the tensor's principal value of largest size. A coupling is the size of eQVzz/h, for the isotope's tabulated quadrupole moment Q (Stone, IAEA, INDC(NDS)-0833, 2021). A site's number counts its element's sites in the structure's order.", "The gradients are those of the magnetic state, whose order, uneven filling of the orbitals or slight distortion can give a site a gradient or an asymmetry that the structure's symmetry forbids. Where it makes a site's atoms differ, the largest is given. An NQR line leaves out the hyperfine field of that order, which would split it.", "The remaining notes are on the crystal's structure and ground state.", "Without a U, r²SCAN can turn an insulating oxide or halide with moments into a metal.", "r²SCAN can give a metal moments that are too large, or that the real one lacks, and can choose the wrong order."], "caution": "Some of these results are doubtful; see the notes after them.", "structure": {"cell": {"a": 5.748, "b": 5.74, "c": 8.161, "beta": 90.94}, "sites": [["Mg", "1a", 0, 0, 0], ["Mg", "2m", 0.2464, 0, 0.3772], ["Mg", "2n", 0.2482, 0.5, 0.1261], ["Al", "1d", 0.5, 0, 0], ["Al", "1f", 0, 0.5, 0.5], ["Al", "1h", 0.5, 0.5, 0.5], ["Al", "4o", 0.257, 0.2504, 0.7473], ["O", "2m", 0.0419, 0, 0.7507], ["O", "2m", 0.4818, 0, 0.7629], ["O", "2n", 0.0305, 0.5, 0.7357], ["O", "2n", 0.4777, 0.5, 0.7313], ["O", "4o", 0.2504, 0.2789, 0.5126], ["O", "4o", 0.2671, 0.2333, 0.9795]], "relaxed_in": "r²SCAN", "starting_structure": "a calculated one from the Materials Project"}, "values": {"sites": {"Mg1": {"Vzz_1e21_V_per_m2": -1.24, "asymmetry": 0.46, "isotope": "25Mg", "quadrupole_coupling_size_MHz": 5.96, "highest_NQR_line_MHz": 1.72}, "Mg2": {"Vzz_1e21_V_per_m2": 0.33, "asymmetry": 0.02, "isotope": "25Mg", "quadrupole_coupling_size_MHz": 1.57, "highest_NQR_line_MHz": 0.472}, "Mg3": {"Vzz_1e21_V_per_m2": -0.58, "asymmetry": 0.6, "isotope": "25Mg", "quadrupole_coupling_size_MHz": 2.81, "highest_NQR_line_MHz": 0.793}, "Al1": {"Vzz_1e21_V_per_m2": 0.97, "asymmetry": 0.03, "Vzz_axis": "at 74° to its shortest bond (to O)", "isotope": "27Al", "quadrupole_coupling_size_MHz": 3.45, "highest_NQR_line_MHz": 1.03}, "Al2": {"Vzz_1e21_V_per_m2": -0.86, "asymmetry": 0.05, "Vzz_axis": "at 48° to its shortest bond (to O)", "isotope": "27Al", "quadrupole_coupling_size_MHz": 3.05, "highest_NQR_line_MHz": 0.915}, "Al3": {"Vzz_1e21_V_per_m2": -1.02, "asymmetry": 0.53, "Vzz_axis": "at 34° to its shortest bond (to O)", "isotope": "27Al", "quadrupole_coupling_size_MHz": 3.62, "highest_NQR_line_MHz": 1.04}, "Al4": {"Vzz_1e21_V_per_m2": -0.84, "asymmetry": 0.89, "Vzz_axis": "at 43° to its shortest bond (to O)", "isotope": "27Al", "quadrupole_coupling_size_MHz": 2.99, "highest_NQR_line_MHz": 0.804}, "O1": {"Vzz_1e21_V_per_m2": -1.59, "asymmetry": 0.23, "isotope": "17O", "quadrupole_coupling_size_MHz": 0.983, "highest_NQR_line_MHz": 0.292}, "O2": {"Vzz_1e21_V_per_m2": -1.17, "asymmetry": 0.28, "isotope": "17O", "quadrupole_coupling_size_MHz": 0.723, "highest_NQR_line_MHz": 0.214}, "O3": {"Vzz_1e21_V_per_m2": -1.14, "asymmetry": 0.09, "isotope": "17O", "quadrupole_coupling_size_MHz": 0.705, "highest_NQR_line_MHz": 0.211}, "O4": {"Vzz_1e21_V_per_m2": -1.45, "asymmetry": 0.15, "isotope": "17O", "quadrupole_coupling_size_MHz": 0.896, "highest_NQR_line_MHz": 0.268}, "O5": {"Vzz_1e21_V_per_m2": -1.44, "asymmetry": 0.3, "isotope": "17O", "quadrupole_coupling_size_MHz": 0.894, "highest_NQR_line_MHz": 0.264}, "O6": {"Vzz_1e21_V_per_m2": 3.08, "asymmetry": 0.41, "isotope": "17O", "quadrupole_coupling_size_MHz": 1.91, "highest_NQR_line_MHz": 0.555}}}, "ground_state": {"method": "r²SCAN", "program": "dft", "energy_above_hull_meV_per_atom": 56, "magnetic_order": "ferromagnetic", "kind_of_order_is_decided_in_this_method": false}, "notes_on_the_results": {"notes": ["By Löwdin's projections, Al1's p orbital along the axis of Vzz holds 0.45 electrons, and the two across it 0.44 each on average; Al2's p orbital along the axis of Vzz holds 0.42 electrons, and the two across it 0.44 each on average; Al3's p orbital along the axis of Vzz holds 0.43 electrons, and the two across it 0.44 each on average. These counts move charge from anions to cations, so they compare only between sites with like neighbours, and to about 0.03 electron. In our tests an imbalance of under 0.2 electron followed the gradient poorly.", "At Mg1, Mg2, Mg3, O1, O2, O3, O4, O5 and O6, a coarser mesh of k-points may change the gradient by up to a quarter, or by 0.04 × 10²¹ V/m² where it is small.", "Where the asymmetry is near 1, Vzz's sign and axis say little.", "The remaining notes are on the crystal's structure and ground state.", "The ground state's Fermi level lies about 0.2 eV below a gap of about 5.8 eV, with 1 hole between them for every 28 atoms. A functional without exact exchange, or a high symmetry, can spread out a carrier that the real crystal traps."]}, "run_times": {"this_property": ["r²SCAN single point with electric field gradients, 2 runs (28 atoms, spin-polarised): 33 s (200 k-points) and 68 s (378 k-points) on 16 vCPUs (AMD EPYC).", "r²SCAN single point (28 atoms, 350 k-points, spin-polarised): 67 s on 16 vCPUs (AMD EPYC).", "Together these used 45 vCPU-minutes."]}}